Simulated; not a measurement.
{"formula": "Nb3Ru4Zn", "space_group": "I4/mmm", "property": "Mössbauer parameters", "of": {"nucleus": "99Ru"}, "method": {"name": "r²SCAN", "program": "dft", "known_error": "In our tests its isomer shifts missed 11 measured ones by 0.06 mm/s on average, of a range of 1.9."}, "notes": ["The parameters are for atoms at rest. Velocities are for the γ ray of 89.4 keV. The coupling is eQVzz, for the excited level's tabulated quadrupole moment Q of +231 mb (Stone, IAEA, INDC(NDS)-0833, 2021).", "The isomer shift is against Ru metal, from the density at the nucleus by a straight line that is fitted to the measured shifts of 11 sites. Four of those are complex ions, which we calculated in salts of our own choice. We haven't compared this nucleus's calculated couplings with measured ones."], "caution": "The crystal's structure or ground state is in some doubt; see the notes after the results.", "structure": {"cell": {"a": 4.407, "c": 12.457}, "sites": [["Nb", "2a", 0, 0, 0], ["Nb", "4e", 0, 0, 0.2561], ["Ru", "8g", 0, 0.5, 0.1238], ["Zn", "2b", 0, 0, 0.5]], "relaxed_in": "r²SCAN", "starting_structure": "a guess, made by putting other elements into another crystal's structure, and relaxing or resizing it with learned potentials"}, "values": {"sites": {"Ru": {"isomer_shift_mm_per_s": -0.12, "quadrupole_coupling_mm_per_s": 0.12, "Vzz_1e21_V_per_m2": 1.56, "asymmetry": 0.25, "Vzz_axis": "at right angles to c"}}}, "ground_state": {"method": "r²SCAN", "program": "dft", "energy_above_hull_meV_per_atom": 0, "magnetic_order": "none"}, "notes_on_the_results": {"notes": ["By Löwdin's projections, Ru's d orbitals hold 7.39 electrons, and dxy + dx²−y² − (dxz + dyz)/2 − dz² is +0.07, with z along the axis of Vzz. These counts move charge from anions to cations, so they compare only between sites with like neighbours, and to about 0.03 electron. A positive imbalance makes Vzz more positive, but uneven p orbitals, which aren't counted, often outweigh it.", "The remaining notes are on the crystal's structure and ground state.", "Learned potentials relaxed some other structures of this formula and put them higher, and DFT didn't calculate them, so one may still be lower."]}, "run_times": {"this_property": ["r²SCAN single point with electric field gradients (8 atoms, 4,000 k-points): 16 s on 16 vCPUs (AMD EPYC).", "r²SCAN single point with electric field gradients (8 atoms, 1,600 k-points): 28 s on 4 vCPUs (AMD EPYC).", "r²SCAN single point (8 atoms, 800 k-points): 20 s on 4 vCPUs (AMD EPYC).", "Together these used 7.5 vCPU-minutes."]}}